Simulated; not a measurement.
{"formula": "Ti3Fe8Al", "space_group": "R3m", "property": "Bader charges", "method": {"name": "r²SCAN, with Bader's analysis of the density", "program": "our DFT code", "known_error": "In our tests on over 100 crystals, our DFT code's and VASP's mean charges of an element differed by 0.01 e in the median, and by about 0.3 e at most, in perchlorates, where our DFT code's match a calculation with all the electrons."}, "notes": ["A Bader charge is not an oxidation state: in a salt it's usually smaller, and in an alloy it also counts how the atoms share the space.", "Our own script averages the atoms' charges, and gives any maximum of the density on a bond between two like atoms of a non-metal or metalloid to those atoms.", "Electrons between the atoms, as in an electride, count as an atom's unless the density has a maximum there.", "The remaining notes are on the crystal's structure and ground state.", "r²SCAN puts the magnetic metals Cr, Fe and Co too low in energy beside many of their compounds, so one that has been made can seem unstable, most of all where that element is among its competing phases.", "r²SCAN can give a metal moments that are too large, or that the real one lacks, and can choose the wrong order."], "values": {"mean_charges_e": {"Ti": 1.29, "Fe": -0.6, "Al": 0.9}, "mean_basin_volumes_Å3": {"Ti": 10.8, "Fe": 14.2, "Al": 11.2}}, "structure": {"cell": {"a": 4.803, "c": 23.574}, "sites": [["Ti", "3a", 0, 0, 0], ["Ti", "3a", 0, 0, 0.1269], ["Ti", "3a", 0, 0, 0.5037], ["Fe", "3a", 0, 0, 0.3138], ["Fe", "3a", 0, 0, 0.8139], ["Fe", "9b", 0.167, 0.833, 0.397], ["Fe", "9b", 0.1671, 0.8329, 0.8977], ["Al", "3a", 0, 0, 0.6268]], "relaxed_in": "r²SCAN", "starting_structure": "a guess, made by putting other elements into another crystal's structure, and relaxing or resizing it with learned potentials"}, "ground_state": {"method": "r²SCAN", "program": "our DFT code", "energy_above_hull_meV_per_atom": 8, "magnetic_order": "ferrimagnetic"}, "run_times": {"this_property": ["Our DFT code, r²SCAN single point with Bader charges (12 atoms, 500 k-points, spin-polarised): 50 s on 16 vCPUs (Intel Xeon)."]}}